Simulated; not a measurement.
{"formula": "Mn2Fe", "space_group": "Cmcm", "property": "magnetocrystalline anisotropy and orbital moments", "method": {"name": "r²SCAN with spin–orbit coupling, in the projected form, by second variation, summed by tetrahedra, without the spins' canting", "program": "dft", "known_error": "On 20 ferromagnetic metals in our tests, given their measured structures and orders, it had the measured easy direction for 16 and the anisotropy constant within a factor of two for 10, but another order can reverse its sign. r²SCAN has no unique form for spins that can tilt. On 60 random magnets with small cells, in the DFT code but with smearing, older PAW data and coarser k-meshes, the spin–orbit part in its multicollinear form, which we trust less, differed from the projected form's by a median of 21%, and had the other sign for 6."}, "notes": ["These values belong to the calculated collinear order, which may well not be the real one, and another order would have others.", "The anisotropy is for 0 K, and includes the dipolar energy. We haven't tested the orbital moments against measurements.", "The remaining notes are on the crystal's structure and ground state.", "r²SCAN puts the magnetic metals Cr, Fe and Co too low in energy beside many of their compounds, so one that has been made can seem unstable, most of all where that element is among its competing phases.", "r²SCAN can give a metal moments that are too large, or that the real one lacks, and can choose the wrong order.", "r²SCAN's large moments on Mn made several metals' volumes over 5% too large in our tests."], "caution": "The crystal's structure or ground state is in some doubt; see the notes after the results.", "structure": {"cell": {"a": 4.215, "b": 12.135, "c": 3.041}, "sites": [["Mn", "4c", 0, 0.0843, 0.25], ["Mn", "4c", 0, 0.7486, 0.25], ["Fe", "4c", 0, 0.422, 0.25]], "relaxed_in": "r²SCAN", "starting_structure": "a calculated one from the Alexandria database"}, "values": {"anisotropy_constant_MJ_per_m3": 0.27, "anisotropy_energy_meV_per_magnetic_atom": 0.022, "easy_axis": "c", "hard_axis": "[1 −0.57 0]", "direction_is_clear_of_the_k_point_error": true, "orbital_moments_μB": {"spins along c": {"Mn1": 0.007, "Mn2": 0.006, "Fe": 0.045}, "spins along [1 0.21 0]": {"Mn1": 0.007, "Mn2": 0.007, "Fe": 0.046}}}, "ground_state": {"method": "r²SCAN", "program": "dft", "energy_above_hull_meV_per_atom": 39, "magnetic_order": "antiferromagnetic"}, "notes_on_the_results": {"notes": ["In the calculated order, spins are parallel out to 2.43 Å, and opposed in all of the Mn1–Mn2 pairs at 2.53 Å and in all of the Mn1–Mn1 pairs at 2.55 Å. An element's sites are numbered as they come in the structure. The real crystal's pattern can be another.", "Spin–orbit coupling is added to the collinear state by second variation. In r²SCAN the spin moments within atomic spheres are Mn1 ±3.39, Mn2 ±3.35, Fe ±2.74 μB. The magnetic atoms are taken to be those of Mn1, Mn2 and Fe.", "The easiest direction is c. Spins along [1 0.21 0] cost 0.0218 meV per magnetic atom more, and along [1 −0.57 0], the hardest, 0.1044. The barrier between the first two is K = 0.269 MJ/m³, to within about 0.009 from the k-points and how they are summed. The order has less symmetry than the crystal, and this is for the domain whose spins are reversed by the shortest step along [1 −1 0] and kept by that along [110].", "In meV per magnetic atom, the energy along [1 0.21 0] less that along c is made of −0.0178 from spin–orbit coupling in second variation with smearing, −0.0003 from removing the smearing and +0.0398 from the dipolar fields between the atoms (without a sample's shape). Half the change in each element's spin–orbit energy is Mn −0.0015, Fe −0.0157. That splits what two elements cause together equally between them, and would add up to the first part if second order were exact.", "Orbital moments are means over a site's atoms, projected on orthogonalised (Löwdin) atomic orbitals, in second variation, and positive where parallel to the atom's spin.", "The dipolar part is summed over the spin density of the run without spin–orbit coupling. It leaves out each atom's field on itself, taking an atom to be all the points that lie nearest to it. With touching spheres as the atoms, it would be +0.0381 meV per magnetic atom, in place of +0.0398.", "In its projected form, r²SCAN sees the spin density only along the direction that is being tested, so a tilt of the spins away from that direction has no exchange field. Symmetry lets the spins cant when they lie along some of these directions. The projected form leaves out the energy of that canting, which can exceed the whole anisotropy, and reverse its sign.", "The finest k-mesh has 2,016 points. The directions' energies are summed on it by tetrahedra, which have no smearing but converge more slowly with the k-mesh. The density, the spin and orbital moments and the elements' shares have a Gaussian smearing of 0.1 eV. The PAW data and the cutoff, of 561 eV, are the defaults of the DFT code.", "The remaining notes are on the crystal's structure and ground state.", "The crystal's relaxation moved far from the starting structure.", "In its magnetic order, a distortion strains the crystal by up to 0.3% and shifts atoms by up to 0.06 Å, which is averaged out in the structure that is given."]}, "run_times": {"this_property": ["r²SCAN single point (12 atoms, 252 k-points, spin-polarised): 26 s on 8 vCPUs (Intel Xeon).", "NumPy and SciPy, dipolar sum over the spin density: 4 s on 8 vCPUs (Intel Xeon).", "r²SCAN single point with force-theorem magnetic anisotropy, continued from the converged state (12 atoms, 252 k-points, 2,016-point k-mesh for the non-self-consistent bands, spin-polarised): 5.7 min on 8 vCPUs (Intel Xeon).", "Together these used 49 vCPU-minutes."]}}